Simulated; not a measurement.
{"formula": "Bi6SeO12", "space_group": "R-3", "property": "point defect", "of": {"defect": "Pb on Bi's site"}, "method": {"name": "r²SCAN supercell at one k-point, searched from several starting structures in PBEsol, relaxed in VASP, given its energies by single points in our DFT code, corrected for its size, and set against HSE06's band edges", "program": "VASP 6.6.1 for the supercells' structures, with our DFT code for their energies, our DFT code for the band edges and the permittivity, and pydefect 0.10.1 for the correction", "known_error": "Twenty-four acceptors' levels were 0.26 eV from measured ones on average, and mostly too deep; formation energies were 0.5 eV off for Schottky and Frenkel pairs, nearly all in halides, and a like calculation of neutral oxygen vacancies was 0.8 eV off. All those tests but the oxygen vacancies' had VASP's energies for the supercells, and not our DFT code's. The cells weren't relaxed again in our DFT code, which would usually change the energies only slightly. A capture's relaxation and emission peak are more sensitive to that."}, "notes": ["Charges from +1 to −1 were calculated, in a supercell of 76 atoms whose images lie 10.4 Å apart. There, at one mean-value k-point, away from Γ, VASP relaxed nine defect structures with PBEsol, and then, with r²SCAN, the best at each charge that the defect held. A relaxation stops, often at its first step in the second functional, once it is predicted to gain under 4 meV more in the first or 8 meV in the second, and that gain is counted. One that runs out of steps may have up to 50 meV left. The size correction (after Kumagai and Oba) uses a static permittivity of 25 to 46 by axis.", "Spin–orbit coupling is left out, and could move a level in the 6p shell of Pb by half an eV or more, though hardly one in its 6s shell.", "Only the nearest neighbours are listed, so longer bonds may be left out. In such a compound of Bi, HSE06's gap may be too wide as well as too narrow, and the levels' depths err with it. The edges' error also passes into the formation energies of charged states, and of those with a shallow or localised carrier.", "The remaining notes are on the crystal's structure and ground state.", "With spin–orbit coupling a gap in r²SCAN is usually too narrow, so it needn't be nearer the real one than the gap without."], "caution": "Some of these results are doubtful; see the notes after them.", "values": {"host_band_gap_eV": 3.03, "stable_charges": [1, -1], "transition_levels": [{"charges": "+1/-1", "above_valence_band_eV": 1.1, "below_conduction_band_eV": 1.92}], "formation_energy_with_fermi_level_at_valence_band_top_eV": {"+1": -0.44, "0": 0.88, "-1": 1.76}, "formation_energy_with_fermi_level_in_mid_gap_eV": 0.25, "growth_for_these_energies": {"chemical_potentials_from_elements_at_0_K_eV": {"Pb": -1.98, "Bi": -2.31}, "in_equilibrium_with": ["the phases into which the crystal would decompose, in its place", "solid Bi₁₀O₁₂(SeO₄)₃ (structure by analogy)", "solid Bi₁₄O₂₀(SeO₄) (structure by analogy)", "solid Bi₂O₂(SeO₃) from the Materials Project", "solid Pb₂O(SeO₄) (structure by analogy)"]}, "capture_of_a_carrier": {"charge_before": 0, "captures": "electron", "zero_phonon_line_eV": 2.14, "relaxation_energy_eV": 0.83, "mean_phonon_energy_meV": 48, "huang_rhys_factor": 17.3, "classical_barrier_to_nonradiative_capture_eV": 0.52, "emission_peak_if_radiative_eV": 1.32, "emission_width_at_300_K_eV": 0.55}}, "structure": {"cell": {"a": 10.412, "c": 9.186}, "sites": [["Bi", "18f", 0.0471, 0.2372, 0.6597], ["Se", "3a", 0, 0, 0], ["O", "18f", 0.0363, 0.161, 0.8894], ["O", "18f", 0.0399, 0.203, 0.3922]], "relaxed_in": "r²SCAN", "starting_structure": "a calculated one from the Alexandria database"}, "ground_state": {"method": "r²SCAN", "program": "our DFT code", "energy_above_hull_meV_per_atom": 103, "magnetic_order": "none"}, "notes_on_the_results": {"notes": ["Aligned by the mean electrostatic potential, HSE06's valence-band top lies 0.47 eV below r²SCAN's, and its conduction-band bottom 0.30 eV above r²SCAN's, whose gap is 2.25 eV with the supercell's settings. These values leave out spin–orbit coupling, which narrows the ground state's gap by 0.13 eV. Unless it is said below, a deep level stays put while those edges move, so its depth changes by that edge's shift.", "The formation energies and levels are from single points in our DFT code with r²SCAN, at the same k-point, on the structures that VASP relaxed: the perfect cell's and the defect's at charges of +1, 0 and −1, and also as the trapped hole distorts it. The elements' energies are our DFT code's too, as the chemical potentials are. The structures, the spins, the orbitals that decide which states count and the relaxation that follows a capture are VASP's. So are r²SCAN's own gap and band edges above, and the energy by which the perfect crystal traps a carrier, which therefore compares only roughly with the energies here.", "The level (+1/−1) takes more than one electron at once (negative U), and there the charge 0 lies 0.22 eV higher.", "At a charge of −1, it has 5 O at 2.34 to 2.75 Å, where Bi had 5 O at 2.17 to 2.67 Å. At a charge of +1, it has 7 O at 2.18 to 2.58 Å, where Bi had 4 O at 2.17 to 2.48 Å.", "By these energies the crystal can't form from O₂ at 1000 K and 1 bar (−1.10 eV for O), so, of the growths that its competing phases allow, the one that needs the least of that gas is taken, whether or not it is the best. These energies put the crystal 103 meV per atom above its competing phases of other formulas, so it is taken as level with them, which narrows the chemical potentials' range or fixes them.", "At a charge of 0 the defect can capture an electron from the conduction-band bottom, which frees 2.14 eV. The atoms then move, by 4.9 amu^½ Å in mass-weighted distance, and give 0.83 eV to phonons, so the emission peaks at 1.32 eV. Of that relaxation, 0.25 eV is the correction for the cell's size, mostly for the ions' polarisation beyond it. The motion and its forces are only those within the cell. By the forces that set off that motion, the phonons' mean energy is 48 meV, and so the Huang–Rhys factor is 17. That makes the band 0.47 eV wide at half its height in the cold, and 0.55 eV at 300 K. The two states' parabolas cross 0.52 eV up, which is the classical barrier to capture without light. Any error in HSE06's gap passes into these energies. This capture is at the level (0/−1), 0.88 eV above the valence-band top and 2.14 eV below the conduction-band bottom. That isn't among the levels above, since the state at a charge of 0 misses being stable by 0.22 eV where it comes nearest. In that state, with one unpaired electron and 47% of the atoms' spin on one Pb and two O, it has 7 O at 2.26 to 2.75 Å, where Bi had 6 O at 2.17 to 2.91 Å. Stiff modes rule the phonons' mean energy, so the Huang–Rhys factor is a lower bound. The electron is taken from its band's edge, though by this method it first traps itself in this crystal, by perhaps 0.69 eV, which would lower the zero-phonon line by as much. In our tests in GaN, this method's emission peaks were 0.15 to 0.9 eV too low.", "With the Fermi level less than 0.44 eV above the valence-band top, or less than 1.26 eV below the conduction-band bottom, its energy is below zero, so it would form until it had pushed the Fermi level back. No growth is in equilibrium with so unstable a crystal. Its own atoms' chemical potentials are on average 0.10 eV higher than those that are used, and one element's may be many times that, which would shift the formation energies, but not the levels.", "The remaining notes are on the crystal's structure and ground state.", "Without spin–orbit coupling, a wide gap in r²SCAN of an oxide of Bi is typically within about 10% of the measured edge of absorption."]}, "run_times": {"this_property": ["Our DFT code, r²SCAN single point, 7 runs: from 24 s (19 atoms, 54 k-points) to 81 s (76 atoms, 1 k-point) on 4 vCPUs, summing to 4.8 min.", "Our DFT code, HSE06 single point with band energies (19 atoms, 54 k-points, bands at 2 k-points): 99 s on 16 vCPUs (AMD EPYC).", "Our DFT code, r²SCAN single point with band energies, 2 runs (19 atoms, 80 k-points): 16 s (bands at 4 k-points) and 23 s (bands at 14 k-points) on 4 vCPUs (Intel Xeon).", "Our DFT code, r²SCAN DFPT Γ-point phonons, permittivity and Born charges with their ground state (19 atoms, 4×4×4 k-mesh, further k-points of its own for the field's response): 3.6 min on 4 vCPUs (Intel Xeon 6975P-C).", "pydefect, finite-size charge corrections, 18 runs: 2 to 6 s each on 4 vCPUs, summing to 51 s.", "Its runs, timed or not, include those on the perfect crystal, and any on an element, but not those behind its hull of competing phases."]}}